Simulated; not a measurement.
{"formula": "Th3As4", "space_group": "I-43d", "property": "refractive index and optical absorption", "method": {"name": "r²SCAN+rVV10 by independent particles, moved to HSE06's gap, without excitons, local fields, phonons or spin–orbit coupling", "program": "dft", "known_error": "In our tests on 54 crystals with direct gaps over 1.2 eV, it missed the refractive index measured below the gap by 3% on average, while Abbe numbers were about a quarter too high, and absorption near the edge was often only half the measured."}, "notes": ["The remaining notes are on the crystal's structure and ground state.", "With spin–orbit coupling a gap in r²SCAN+rVV10 is usually too narrow, so it needn't be nearer the real one than the gap without."], "caution": "Some of these results are doubtful; see the notes after them.", "structure": {"cell": {"a": 8.872}, "sites": [["Th", "12a", 0.375, 0, 0.25], ["As", "16c", 0.0782, 0.0782, 0.0782]], "relaxed_in": "r²SCAN+rVV10", "starting_structure": "a calculated one from the Materials Project"}, "values": {"refractive_index_at_long_wavelengths": 4.38, "electronic_permittivity": 19.2, "refractive_index_at_589_nm": 3.95, "abbe_number": null, "onset_of_direct_absorption_at_1_per_μm_eV": 0.84, "onset_above_band_gap_eV": 0.25, "onset_of_direct_absorption_at_10_per_μm_eV": 1.21, "direct_absorption_at_589_nm_per_μm": 34, "efficiency_of_an_ideal_solar_cell_0.5_μm_thick_by_direct_absorption_percent": 15.9}, "ground_state": {"method": "r²SCAN+rVV10", "program": "dft", "energy_above_hull_meV_per_atom": 0, "magnetic_order": "none"}, "notes_on_the_results": {"notes": ["Every transition is moved up by 0.13 eV, which makes the least direct gap 0.74 eV, as in HSE06. The band gap in HSE06 is 0.59 eV, and without phonons nothing is absorbed between the two.", "The transition across r²SCAN+rVV10's least direct gap, at Γ, is weak: its Kane energy 2|p|²/m is 0.31 eV, as a mean over polarisations. Several states lie at each end, and the Kane energy is summed over those at one end. The first transition at that point whose mean Kane energy is 1 eV or more lies 0.91 eV higher.", "Up to 8 eV, the mean ε₂, smoothed, has peaks of 19 at 1.8 eV, 23 at 3.1 eV and 12 at 5.7 eV.", "Light of 589 nm lies above the direct gap, so the index there is the real part of a complex one, which we haven't tested and which can change fast with the wavelength. The index rises by 0.0467 from 656 to 486 nm, for an Abbe number of 63.4, which doesn't count, since the crystal absorbs at or near those wavelengths.", "Sunlight (AM1.5G) offers 62.6 mA/cm² above the band gap of 0.59 eV, of which a film 500 nm thick on a mirror, with no reflection at its front, absorbs 54.1 by direct transitions. With only the radiative loss of a perfect absorber with that gap, a film's efficiency would be 15.9%.", "Spin–orbit coupling, which is left out, narrows the least direct gap by 0.09 eV, and may move the onsets by as much.", "The onsets share the error of HSE06's gap. In our tests on 27 semiconductors to which it gave under 1 eV, HSE06 missed the measured gap by 0.2 eV on average.", "The remaining notes are on the crystal's structure and ground state.", "At its size, the gap in r²SCAN+rVV10 is typically 20 to 40% too narrow, by our tests, and can be under half the real one."]}, "run_times": {"this_property": ["HSE06 single point with band energies (14 atoms, 4×4×4 k-mesh, bands at 1 k-point): 98 s on 16 vCPUs (AMD EPYC).", "r²SCAN+rVV10 single point with independent-particle optics, 2 runs (14 atoms, 5×5×5 k-mesh): 38 s (1 k-point for the optics, 94 empty bands) and 8.9 min (136 empty bands) on 4 vCPUs (AMD EPYC).", "Together these used 64 vCPU-minutes."]}}